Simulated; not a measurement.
{"formula": "RaCaMgBi2", "space_group": "Cmc2_1", "property": "orbital make-up of the electronic states", "method": {"name": "r²SCAN+rVV10, with Löwdin's projections of the states", "program": "our DFT code", "known_error": "In our tests on 61 crystals, our DFT code and VASP agreed within 0.05 eV on a centre and 1 point on a share nine times in ten, but another choice of orbitals often changes a share by 10 to 60% of itself, and typically moves a centre by 0.1 eV, or by 0.3 for an early metal's d and 0.7 for a metal's p."}, "notes": ["Our DFT code projects the states on free atoms' orbitals, made orthogonal by Löwdin's method, and our own script averages over energy, so counts and shares are approximate.", "A shell's centre is the mean energy of the middle 80% of its filled states, over all its element's atoms, and its marks are the means around their 10% and 90% points. Its count includes its share of the bonds, so a formally empty shell has one too.", "Energies are from the valence-band top, and states are counted down to −17 eV. A shell may have gaps between its marks, so its centre is a mean and needn't be a level. Weight in a distant band can pull a mark far out, and the centre too.", "The shares of the highest filled and the lowest empty state are means over any states that are degenerate with them. Those within 0.3 eV can differ, since a flatter band nearby can outweigh that state.", "The rest of the states lies in shells that aren't named, such as most elements' outer s, or in no orbital, as between the atoms. Most metals' empty p shells aren't projected on, so their neighbours' counts and shares take in part of that weight.", "The empty d shells of Ra and Ca are projected on for the shares, and not for the counts.", "The d shells of Ra and Ca are wide enough to take in part of the neighbours' states, so their weight in the filled states can be too high.", "These states are calculated without spin–orbit coupling, which would split Bi 6p, and could mix or swap the make-up of the band edges.", "The remaining notes are on the crystal's structure and ground state.", "Nearly all the compounds of Ra from which the hull is built are copies of like elements' compounds, so a missing competing phase is likelier than usual.", "The ground state's two gaps alone don't show whether spin–orbit coupling has inverted the bands.", "Without spin–orbit coupling, the gap in r²SCAN+rVV10 of a compound of Pb, Bi or Po can be far wider than the real one, as it is in PbTe and Bi₂Te₃.", "With spin–orbit coupling a gap in r²SCAN+rVV10 is usually too narrow, unless the bands are inverted, so it needn't be nearer the real one than the gap without."], "values": {"filled_shells": {"Bi 6s": {"electrons_per_atom": 1.8, "centre_eV": -10.33, "lower_mark_eV": -11.0, "upper_mark_eV": -9.4}, "Bi 6p": {"electrons_per_atom": 4.9, "centre_eV": -1.8, "lower_mark_eV": -3.4, "upper_mark_eV": -0.9}}, "shares_within_0.3_eV_of_the_valence_band_top_percent": {"Bi 6p": 82, "Ra 6d": 7, "Ca 3d": 6, "the rest": 4}, "shares_within_0.3_eV_of_the_conduction_band_bottom_percent": {"Ra 6d": 47, "Ca 3d": 28, "Bi 6p": 5, "Bi 6s": 1, "the rest": 19}, "shares_of_the_highest_filled_state_percent": {"Bi 6p": 88, "Ca 3d": 6, "Ra 6d": 1, "the rest": 5}, "shares_of_the_lowest_empty_state_percent": {"Ra 6d": 48, "Ca 3d": 30, "Bi 6p": 2, "Bi 6s": 1, "the rest": 19}}, "structure": {"cell": {"a": 4.888, "b": 19.38, "c": 7.575}, "sites": [["Ra", "4a", 0, 0.1979, 0], ["Ca", "4a", 0, 0.0191, 0.2872], ["Mg", "4a", 0, 0.4087, 0.1147], ["Bi", "4a", 0, 0.1617, 0.5125], ["Bi", "4a", 0, 0.4427, 0.5047]], "relaxed_in": "r²SCAN+rVV10", "starting_structure": "a guess, made by putting other elements into another crystal's structure, with its cell estimated from like compounds, by learned potentials and a fit to DFT's volumes"}, "ground_state": {"method": "r²SCAN+rVV10", "program": "our DFT code", "energy_above_hull_meV_per_atom": 0, "magnetic_order": "none"}, "run_times": {"this_property": ["Our DFT code, r²SCAN+rVV10 single point with density of states, 2 runs (10 atoms, 144 k-points, 1,152-point k-mesh for the density of states): 54 s to 2.0 min each on 16 vCPUs.", "Of these, the runs added for the analysis of the shells (methods run: r²SCAN+rVV10) used 14 vCPU-minutes.", "Of these, the runs added for the analysis of the band edges (methods run: r²SCAN+rVV10) used 31 vCPU-minutes.", "A calculation may also rest on runs that weren't added for it."]}}